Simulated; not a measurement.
{"formula": "SiH2Br6", "space_group": "C2/c", "property": "effective masses", "method": {"name": "r²SCAN+rVV10 without spin–orbit coupling or phonons, as the bare bands' conductivity masses, averaged over each edge's carriers at 300 K", "program": "The DFT code and BoltzTraP2 26.3.1"}, "notes": ["A carrier's mass is the harmonic mean over directions.", "The distance to the next band is the least at one k-point, among the states within 0.1 eV of the edge.", "Coordinates of k are in the reciprocal axes of the conventional cell.", "The remaining notes are on the crystal's structure and ground state.", "In a crystal of molecules, the gap in r²SCAN+rVV10 was typically 35 to 45% narrower than by G₀W₀ in our tests."], "caution": "Some of these results are doubtful; see the notes after them.", "structure": {"cell": {"a": 12.588, "b": 16.084, "c": 5.571, "beta": 116.52}, "sites": [["Si", "4e", 0, 0.1747, 0.25], ["H", "8f", 0.1401, 0.4819, 0.2958], ["Br", "8f", 0.1123, 0.0952, 0.1369], ["Br", "8f", 0.1138, 0.2534, 0.5902], ["Br", "8f", 0.1393, 0.4223, 0.0981]], "relaxed_in": "r²SCAN+rVV10", "starting_structure": "a calculated one from the Alexandria database"}, "values": {"electron_mass_mₑ": 0.99, "electron_masses_by_direction_mₑ": {"at 30° from the normal to the ab plane": 0.64, "along b": 1.3, "at 12° from [10−1]": 1.4}, "electron_density_of_states_mass_mₑ": 0.91, "effective_density_of_conduction_states_at_300_K_per_cm3": 2.2e+19, "conduction_bottom_at": "Γ", "distance_to_the_next_conduction_band_eV": 0.32, "hole_mass_mₑ": 5.4, "hole_masses_by_direction_mₑ": {"at 13° from the normal to the ab plane": 3.3, "along b": 7.6, "at 13° from a": 8.5}, "hole_density_of_states_mass_mₑ": 8.6, "effective_density_of_valence_states_at_300_K_per_cm3": 6.3e+20, "valence_top_at": "near k = (0.58, 0.06, −0.2)", "distance_to_the_next_valence_band_eV": 0.0}, "ground_state": {"method": "r²SCAN+rVV10", "program": "dft", "energy_above_hull_meV_per_atom": 13, "magnetic_order": "none"}, "notes_on_the_results": {"on_the_method": {"known_error": "We have no test on crystals of molecules or on bands as narrow as its holes', whose masses depend strongly on the functional, and whose real carriers often hop as small polarons."}}, "run_times": {"this_property": ["r²SCAN+rVV10 single point with band energies, 5 runs (18 atoms, 24 k-points): from 10 s (bands at 37 k-points) to 35 s (bands at 320 k-points) on 16 vCPUs (Intel Xeon), summing to 2.0 min.", "r²SCAN+rVV10 single point with band energies (18 atoms, 24 k-points, bands at 1 k-point): 13 s on 4 vCPUs (Intel Xeon).", "BoltzTraP2, band interpolation and Boltzmann transport (18 atoms, 12 bands, 517 irreducible k-points): 6 s on 4 vCPUs (Intel Xeon).", "Together these used 33 vCPU-minutes."]}}